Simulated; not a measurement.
{"formula": "CaCuN", "space_group": "P4_2/mmc", "property": "point defect", "of": {"defect": "interstitial Ca"}, "method": {"name": "HSE06 supercell at one k-point, with the atoms held where r²SCAN left them after a search in PBEsol, and corrected for its size", "program": "VASP 6.6.1, with our DFT code for the band gap and the permittivities, and pydefect 0.10.1 for the correction"}, "notes": ["Only its likeliest places were calculated, so a lower one may have been missed. Only the nearest neighbours are listed, so longer bonds may be left out.", "A shallow level's depth isn't the hybrid's own, since the model takes its mass and permittivity from the study in r²SCAN."], "caution": "Some of these results are doubtful; see the notes after them.", "values": {"host_band_gap_eV": 1.38, "stable_charges": [2, 1, 0], "further_charges_may_be_stable": true, "transition_levels": [{"charges": "+2/+1", "above_valence_band_eV": 1.33, "below_conduction_band_eV": 0.06, "kind": "shallow donor"}, {"charges": "+1/0", "above_valence_band_eV": 1.37, "below_conduction_band_eV": 0.01, "kind": "shallow donor"}]}, "structure": {"cell": {"a": 3.667, "c": 6.755}, "sites": [["Ca", "2e", 0, 0, 0.25], ["Cu", "2b", 0.5, 0.5, 0], ["N", "2c", 0, 0.5, 0]], "relaxed_in": "r²SCAN", "starting_structure": "a calculated one from the Alexandria database"}, "ground_state": {"method": "r²SCAN", "program": "our DFT code", "energy_above_hull_meV_per_atom": 0, "magnetic_order": "none"}, "notes_on_the_results": {"notes": ["Charges from +2 to 0 were calculated, in a supercell of 48 atoms whose images lie 10.0 Å apart. There, at one mean-value k-point, away from Γ, VASP relaxed six defect structures with PBEsol, and then, with r²SCAN, the best at each charge that the defect held. A relaxation stops, often at its first step in the second functional, once it is predicted to gain under 4 meV more in the first or 8 meV in the second, and that gain is counted. One that runs out of steps may have up to 50 meV left. The size correction (after Kumagai and Oba) uses a static permittivity of 12.2 to 17.6 by axis, from our DFT code's perturbation theory with r²SCAN. That functional gives this crystal a direct gap of only 0.51 eV, so the permittivity is a rough one, from a coarse k-mesh that avoids the points of high symmetry.", "VASP then ran HSE06 on two of the defect's structures and on the perfect cell, with the atoms held. Those are the states that were stable in r²SCAN or might become so, and the hybrid hasn't tested any other charge. The valence-band top is the perfect cell's highest level, moved by r²SCAN's step from its k-point to the true top, and the gap of 1.4 eV is HSE06's by our DFT code.", "As the Fermi level rises through the gap, the defect's charge goes from +2 to +1, then 0. (+2/+1) is shallow: no deeper state of its electron was found, and a hydrogen-like model with a calculated band mass of 0.25 free-electron masses binds it by roughly 0.056 eV. (+1/0) is shallow: no deeper state of its electron was found, and a hydrogen-like model with a calculated band mass of 0.25 free-electron masses binds it by roughly 0.014 eV. No negative state was found to be stable in the gap.", "Counting from the valence-band top, the study from r²SCAN's energies, in the same gap, has (+2/+1) shallow, about 0.056 eV from the conduction-band bottom by a hydrogen-like model; (+1/0) shallow, about 0.014 eV from the conduction-band bottom by a hydrogen-like model.", "At a charge of +2, it has 5 N at 2.31 to 2.60 Å, 2 Cu at 2.50 Å and 2 Ca at 2.56 Å.", "In HSE06 some of the charge is in a band at a charge of +1, so that state is left out.", "No run was made at a negative charge, since the search stops where PBEsol shows no level of the defect's own for more electrons, so such a state isn't ruled out.", "These further numbers aren't settled. A state at a charge of +1 isn't counted, since some of the charge is in a band. If it is counted, then by HSE06's own states, at +2 and +1, (+2/+1) lies 0.19 eV inside the conduction band. The energy of so spread an electron depends on the cell. At its one k-point, the perfect crystal's lowest empty level lies 0.82 eV above the conduction-band bottom, and the electron gains up to 0.18 eV by exchange with itself.", "The remaining notes are on the crystal's structure and ground state.", "In r²SCAN, a gap as narrow as this crystal's is often half the real one, or less."], "on_the_method": {"known_error": "This sort of defect wasn't checked systematically, but donors' levels deeper than 0.1 eV were 0.3 eV from measured ones on average, and anion vacancies' 0.5 eV."}}, "run_times": {"this_property": ["Our DFT code, r²SCAN single point (6 atoms, 100 k-points): 5 s on 4 vCPUs (Intel Xeon).", "Our DFT code, HSE06 single point with band energies (6 atoms, 216 k-points, bands at 2 k-points): 54 s on 16 vCPUs (Intel Xeon).", "Our DFT code, r²SCAN single point with band energies (6 atoms, 216 k-points, bands at 4 k-points): 5 s on 4 vCPUs (Intel Xeon).", "Our DFT code, r²SCAN DFPT permittivity and Born charges with their ground state (6 atoms, 108 k-points): 2.1 min on 4 vCPUs (Intel Xeon).", "Our DFT code, r²SCAN DFPT Γ-point phonons with their ground state (6 atoms, 108 k-points): 4.4 min on 4 vCPUs (Intel Xeon).", "pydefect, finite-size charge corrections, 7 runs: 1 to 2 s each on 4 vCPUs (AMD EPYC), summing to 13 s.", "Its runs, timed or not, include those on the perfect crystal, and the semilocal search for the defect's structures."]}}